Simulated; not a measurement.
{"formula": "In2GaF5", "space_group": "P4/mmm", "property": "effective masses", "method": {"name": "r²SCAN without spin–orbit coupling or phonons, as the bare bands' conductivity masses, averaged over each edge's carriers at 300 K", "program": "The DFT code and BoltzTraP2 26.3.1", "known_error": "In our tests against HSE06 with spin–orbit coupling, r²SCAN's mean masses were 8% off for the electrons of 12 semiconductors and 13% off for the holes of nine, which were mostly too light."}, "notes": ["A carrier's mass is the harmonic mean over directions.", "The distance to the next band is the least at one k-point, among the states within 0.1 eV of the edge.", "The remaining notes are on the crystal's structure and ground state.", "The gap of a halide in r²SCAN is typically 25 to 35% too narrow, by our tests."], "caution": "The crystal's structure or ground state is in some doubt; see the notes after the results.", "structure": {"cell": {"a": 6.175, "c": 3.893}, "sites": [["In", "2e", 0, 0.5, 0.5], ["Ga", "1a", 0, 0, 0], ["F", "1b", 0, 0, 0.5], ["F", "4j", 0.2143, 0.2143, 0]], "relaxed_in": "r²SCAN", "starting_structure": "a calculated one, made by putting other elements into a structure from the Materials Project or the Crystallography Open Database and relaxing it with the learned potential PET-OMat"}, "values": {"electron_mass_mₑ": 0.74, "electron_masses_by_direction_mₑ": {"in the ab plane": 0.63, "along c": 1.1}, "electron_density_of_states_mass_mₑ": 0.75, "effective_density_of_conduction_states_at_300_K_per_cm3": 1.6e+19, "conduction_bottom_at": "M", "distance_to_the_next_conduction_band_eV": 0.43, "hole_mass_mₑ": 1.2, "hole_masses_by_direction_mₑ": {"in the ab plane": 1.3, "along c": 1.0}, "hole_density_of_states_mass_mₑ": 1.4, "effective_density_of_valence_states_at_300_K_per_cm3": 4.1e+19, "valence_top_at": "Γ", "distance_to_the_next_valence_band_eV": 0.56}, "ground_state": {"method": "r²SCAN", "program": "dft", "energy_above_hull_meV_per_atom": 77, "magnetic_order": "none"}, "notes_on_the_results": {"notes": ["The remaining notes are on the crystal's structure and ground state.", "Another structure of this formula, one from Alexandria in space group C2/c, lies 55 meV per atom below the crystal."]}, "run_times": {"this_property": ["r²SCAN single point with band energies, 2 runs (8 atoms, 72 k-points): 5 s (bands at 13 k-points) and 8 s (bands at 48 k-points) on 4 vCPUs (AMD EPYC).", "r²SCAN single point with band energies, 4 runs (8 atoms, 72 k-points): from 5 s (bands at 219 k-points) to 7 s (bands at 320 k-points) on 16 vCPUs (AMD EPYC), summing to 24 s.", "BoltzTraP2, band interpolation and Boltzmann transport (8 atoms, 4 bands, 494 irreducible k-points): 19 s on 4 vCPUs (AMD EPYC).", "Together these used 8.5 vCPU-minutes."]}}